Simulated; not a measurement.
{"formula": "Nd2CdGe2", "space_group": "P4/mbm", "property": "pair of antisites", "of": {"defect": "Cd and Ge on each other's sites", "charge": 0}, "method": {"name": "r²SCAN supercell, relaxed in a fixed cell", "program": "our DFT code", "known_error": "It wasn't checked against measurement; in our tests larger cells changed it by up to 0.52 eV, and may change it by more where the two atoms aren't neighbours or leave their sites."}, "notes": ["Two nearby atoms of unlike elements, from among Cd, Ge and Nd, were exchanged in a supercell of 60 atoms that repeats every 10.6 Å, and all atoms were relaxed in the fixed cell.", "The remaining notes are on the crystal's structure and ground state.", "Nd is calculated as trivalent, with its 4f electrons held in the core, so their moment and levels are left out. Its PAW file is pslibrary's, regenerated with an added f projector that was set by agreement with VASP."], "values": {"energy_to_exchange_two_nearby_atoms_eV": 1.62}, "structure": {"cell": {"a": 7.492, "c": 4.344}, "sites": [["Nd", "4g", 0.1799, 0.6799, 0], ["Cd", "2b", 0, 0, 0.5], ["Ge", "4h", 0.3815, 0.8815, 0.5]], "relaxed_in": "r²SCAN", "starting_structure": "a calculated one from the Materials Project"}, "ground_state": {"method": "r²SCAN", "program": "our DFT code", "energy_above_hull_meV_per_atom": 0, "magnetic_order_without_4f_moments": "none"}, "notes_on_the_results": {"notes": ["The cheapest pair that stays exchanged is Cd–Ge (2.99 Å), whose exchange takes 1.62 eV.", "The mean distance to the atoms that were nearest to each site goes from 2.99 to 3.02 Å with Ge on Cd's site (1 Cd and 3 Ge, which end at 2.82 to 3.25 Å) and from 2.51 to 2.64 Å with Cd on Ge's site (1 Ge).", "A learned potential (PET-OMat) gave DFT its first guesses, and found no other low minimum by pushing the atoms around this pair, leaving aside any in which it goes back. Also relaxed: Cd–Nd (3.50 Å), 1.02 eV higher. That comparison is only on the relaxation's coarser k-points. Ge–Nd (3.15 Å) doesn't count, since on relaxing one of the two atoms goes back to its own site. A further pair was relaxed only with that potential, which puts Ge–Nd (3.05 Å) higher, though it can misrank them."]}, "run_times": {"this_property": ["The learned potential PET-OMat, relaxations of a supercell with an antisite pair (60 atoms, 4 defect positions): 32 s on 16 vCPUs (AMD EPYC).", "Our DFT code, r²SCAN relaxation in a fixed cell, 4 runs (60 atoms, 18 k-points): from 81 s (5 steps) to 7.8 min (20 steps) on 16 vCPUs (AMD EPYC), summing to 14 min.", "Our DFT code, r²SCAN single point, 2 runs (10 atoms): 14 s (108 k-points) and 25 s (576 k-points) on 4 vCPUs (AMD EPYC).", "Our DFT code, r²SCAN single point (60 atoms, 96 k-points): 4.0 min on 16 vCPUs (AMD EPYC).", "Together these used 4.9 vCPU-hours.", "Its runs, timed or not, include those on the perfect crystal."]}}